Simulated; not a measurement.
{"material": "amorphous SiO₂/largely crystalline HfO₂ with an oxide layer of 50% Pa and 50% Ti, at 3.6×10¹⁴ cations/cm²", "family": "thinner and thicker dipole layers between amorphous silica and largely crystalline hafnia", "design": {"dopant": "Pa", "codopant": "Ti", "share": 50, "cations": 4}, "added_cations_1e14_per_cm2": {"Pa": 1.81, "Ti": 1.81}, "method": "Learned potentials made this structure. NEP89 quenched the two films, and PET-MAD relaxed them, and then, with every mass set to 25 u, melted the middle of the stack at 5000 K, held it at 3200 K for 4.5 ps, cooled it to 1400 K in 9 ps and then to 100 K, and relaxed it. r²SCAN at 500 eV (PAW, Γ point, dipole correction) then relaxed it for up to 12 steps, towards 0.12 eV/Å. Atoms tagged 0 stayed where the potentials put them, and those tagged 2 moved as one body. The undoped stacks' and crystalline oxides' values were calculated beforehand in the DFT code, with the same PAW files. A threshold shift is the vacuum step of a blank, which is the same stack with a layer of HfO₂, less this stack's. The blank's layer has as many cations as this one. What HSE06 adds to the blank is taken from a blank with eight. No cell was tested for whether bonds still join the silica to the hafnia.", "check_against_measurements": "At this dose the method failed its check. With La, Al and Y, mean shifts from the blank were 0.165 V off, where predicting no shift gives 0.166, though the three came out in the measured order. From the stack with no layer, which wasn't the check's zero, they were 0.05 V off. The measured values were interpolated or scaled from other doses, and the other elements and quantities are unchecked at this one. No measured shift was compared for Pa. Measured with Ti alone, in other stacks: about +0.25 V for 1 nm of its oxide (Maeng et al., Applied Physics Letters 96, 082905, 2010).", "limits": "There is no silicon channel, gate metal or fixed charge, and the layer was put at the interface by hand. The potentials have no explicit long-range electrostatics. PET-MAD's energies favour large dipoles more than r²SCAN's do, so it probably exaggerates differences between layers. The slab's free faces can set its gap. The melt's height is fixed by an assumed volume for each oxide, which the added thickness mostly repeats.", "note": "This is one small glass. Its step scatters from glass to glass by 0.6 to 1.2 V, depending on the layer, so only the mean of many is a prediction. A state's shares are as the DFT code divides it among the atoms, and another division would give other shares.", "zero_of_the_shifts": "The blank only adds HfO₂ to HfO₂, which should shift nothing, yet its vacuum step lies 0.21 ± 0.05 V from that of the stack with no layer, for an unknown cause. So the zero of these shifts is unsure by about that much, and those from the blank were mostly more negative than the measured ones. This layer's mean shift is negative from the blank and positive from the stack with no layer, so the calculation doesn't show which way it moves a threshold.", "threshold_shift_of_all_cells_V": {"mean": -0.113, "standard_error": 0.058, "cells": 128, "mean_from_the_stack_with_no_layer": 0.1}, "r2SCAN": {"vacuum_step_hafnia_less_silica_eV": -1.799, "slab_gap_eV": 3.058, "highest_filled_state_shares": {"Si": 0.0, "O": 0.95, "Hf": 0.04, "Ti": 0.01, "Pa": 0.0}, "lowest_empty_state_shares": {"Si": 0.0, "O": 0.09, "Hf": 0.0, "Ti": 0.0, "Pa": 0.9}, "threshold_shift_V": -0.021, "largest_force_left_eV_per_angstrom": 0.111, "dopants": {"Pa": {"effective_coordination_number": 4.16, "oxygen_bond_angstrom": 2.111, "share_of_its_oxygens_on_Si": 0.45, "share_of_its_oxygens_on_Hf": 0.73}, "Ti": {"effective_coordination_number": 4.2, "oxygen_bond_angstrom": 1.842, "share_of_its_oxygens_on_Si": 0.56, "share_of_its_oxygens_on_Hf": 0.33}}, "Si_O_Si_bridges": 40, "oxygens_on_one_Si": 16, "O_O_bonds": 0}, "structure_from_the_learned_potentials": {"cell_angstrom": [10.5, 10.5, 28.0], "elements": "Si Si Si O O O O O Si O O O O O O O O O Si O Si O O O Si O O O O O Si O Si O O Si Si O Si Si Si O O O Si O O O Si O O Si O Si Si O O O O O O O O Si O O O Si Si O Si Si Hf O O Hf Hf O Hf O O O O O O Hf O Hf O Hf Hf O O Hf Hf O O O O Hf O O Hf O O O O Hf Hf Hf O Hf O O O O O Hf O O O O O Hf O Hf Hf O Hf O O O Hf O Hf O O O O O Hf O O O O O O O Ti Pa Pa O O O O O Ti", "tags": "1010001100100101101101001010101101011000111101100110110100011001010110001221222122211212222212121222111211211122111121211121212211112222212111211111111111111", "positions_angstrom": [[6.278, 9.314, 10.622], [5.356, 6.507, 5.925], [5.566, 1.554, 9.242], [4.18, 5.397, 5.764], [1.628, 4.806, 5.692], [1.114, 8.47, 7.859], [4.934, 2.438, 10.454], [4.514, 4.991, 9.984], [8.049, 5.33, 6.137], [6.78, 2.412, 8.59], [9.29, 1.692, 14.992], [6.089, 2.103, 6.073], [2.906, 4.525, 7.988], [1.074, 6.541, 16.849], [0.042, 10.028, 6.06], [7.027, 3.849, 10.752], [2.597, 1.009, 15.346], [6.75, 5.894, 5.331], [3.157, 5.531, 9.244], [6.64, 8.156, 13.713], [1.043, 8.726, 6.267], [5.522, 8.105, 9.82], [2.514, 9.02, 5.707], [9.442, 9.755, 8.393], [0.213, 1.924, 9.55], [4.476, 9.098, 7.611], [6.196, 0.144, 9.706], [7.927, 3.803, 6.645], [9.924, 0.066, 12.871], [8.487, 1.21, 6.842], [8.607, 3.714, 10.548], [0.562, 0.65, 10.534], [0.017, 8.71, 9.017], [1.037, 3.943, 16.424], [3.513, 2.834, 6.051], [8.954, 0.352, 14.165], [8.177, 5.83, 15.675], [0.571, 7.324, 5.606], [4.574, 1.642, 6.424], [4.758, 7.742, 8.445], [5.41, 3.945, 10.914], [1.108, 3.16, 10.129], [7.763, 8.839, 11.102], [5.471, 9.675, 11.985], [0.358, 5.767, 6.045], [9.146, 2.357, 9.794], [0.982, 8.553, 10.343], [5.62, 6.753, 7.507], [9.351, 6.058, 8.571], [1.952, 5.84, 10.348], [9.03, 4.962, 9.646], [4.083, 9.208, 6.03], [1.923, 10.077, 12.661], [1.354, 7.166, 11.154], [9.804, 0.37, 7.264], [9.551, 7.446, 9.311], [4.896, 7.964, 5.306], [0.142, 5.61, 7.666], [4.504, 1.344, 8.029], [5.281, 10.491, 14.476], [9.5, 3.825, 11.918], [0.369, 1.413, 7.969], [4.37, 0.25, 5.606], [2.009, 8.684, 13.5], [9.456, 5.36, 5.31], [7.563, 6.217, 12.272], [3.315, 7.041, 8.611], [0.79, 0.591, 12.158], [6.207, 9.734, 13.433], [8.207, 6.273, 7.457], [3.06, 4.377, 6.365], [7.349, 2.369, 7.053], [4.482, 5.081, 18.501], [9.758, 5.161, 22.638], [6.262, 7.968, 22.694], [7.984, 0.339, 18.562], [1.012, 9.119, 22.262], [9.76, 10.41, 22.639], [8.009, 3.868, 22.267], [6.197, 1.094, 19.142], [1.01, 7.649, 20.872], [1.009, 5.124, 20.68], [2.759, 5.161, 22.634], [2.799, 3.914, 18.379], [9.242, 9.178, 17.962], [2.76, 1.285, 21.164], [9.828, 0.879, 19.184], [8.012, 9.118, 22.267], [6.257, 2.718, 22.694], [6.259, 1.282, 21.169], [1.01, 3.869, 22.262], [8.008, 2.397, 20.88], [1.112, 2.096, 12.651], [2.761, 6.535, 21.164], [10.121, 8.15, 16.044], [4.519, 10.374, 20.681], [3.896, 6.12, 16.862], [2.761, 7.971, 22.689], [4.516, 5.125, 20.682], [4.511, 3.868, 22.264], [1.628, 4.697, 13.253], [4.012, 6.286, 14.109], [1.074, 10.407, 18.568], [8.011, 7.648, 20.878], [8.183, 2.208, 17.688], [8.61, 4.584, 16.634], [8.009, 5.121, 20.684], [2.736, 7.782, 17.486], [7.92, 7.672, 18.566], [2.777, 2.239, 16.969], [4.513, 7.649, 20.876], [9.758, 1.282, 21.167], [6.365, 6.412, 19.024], [2.74, 1.119, 18.945], [3.609, 3.607, 15.683], [5.206, 4.466, 12.418], [8.009, 10.372, 20.684], [9.908, 2.691, 16.628], [6.26, 5.159, 22.641], [6.61, 9.23, 18.458], [9.049, 9.54, 15.124], [6.772, 5.464, 15.018], [1.009, 10.374, 20.68], [7.974, 4.118, 18.61], [9.763, 7.97, 22.69], [4.629, 10.249, 18.566], [4.514, 9.119, 22.265], [1.008, 2.398, 20.873], [1.005, 5.068, 18.394], [0.841, 1.424, 17.197], [4.437, 1.03, 17.034], [10.04, 3.715, 18.605], [6.262, 6.532, 21.168], [4.511, 2.399, 20.875], [9.76, 6.533, 21.166], [6.261, 10.409, 22.643], [2.762, 10.411, 22.633], [9.281, 6.472, 14.654], [2.758, 2.721, 22.688], [2.679, 6.402, 19.065], [5.845, 6.068, 13.433], [2.776, 9.119, 18.98], [9.761, 2.72, 22.691], [9.571, 6.39, 19.028], [0.621, 8.2, 14.22], [6.044, 3.907, 18.306], [2.369, 7.579, 12.336], [10.442, 6.689, 11.813], [3.858, 10.287, 15.522], [2.584, 5.227, 15.08], [8.801, 7.706, 12.656], [7.523, 0.193, 13.417], [1.19, 9.107, 16.95], [8.184, 7.144, 16.669], [4.277, 9.0, 16.955], [3.087, 8.762, 14.676], [0.818, 3.713, 11.93]]}, "structure_after_r2SCAN": {"cell_angstrom": [10.5, 10.5, 28.0], "elements": "Si Si Si O O O O O Si O O O O O O O O O Si O Si O O O Si O O O O O Si O Si O O Si Si O Si Si Si O O O Si O O O Si O O Si O Si Si O O O O O O O O Si O O O Si Si O Si Si Hf O O Hf Hf O Hf O O O O O O Hf O Hf O Hf Hf O O Hf Hf O O O O Hf O O Hf O O O O Hf Hf Hf O Hf O O O O O Hf O O O O O Hf O Hf Hf O Hf O O O Hf O Hf O O O O O Hf O O O O O O O Ti Pa Pa O O O O O Ti", "tags": "1010001100100101101101001010101101011000111101100110110100011001010110001221222122211212222212121222111211211122111121211121212211112222212111211111111111111", "positions_angstrom": [[6.223, 9.311, 10.599], [5.356, 6.507, 5.925], [5.569, 1.54, 9.228], [4.18, 5.397, 5.764], [1.628, 4.806, 5.692], [1.114, 8.47, 7.859], [4.906, 2.404, 10.437], [4.469, 4.992, 9.972], [8.049, 5.33, 6.137], [6.78, 2.412, 8.59], [8.896, 1.651, 14.972], [6.089, 2.103, 6.073], [2.906, 4.525, 7.988], [0.609, 6.521, 16.782], [0.042, 10.028, 6.06], [6.956, 3.89, 10.699], [2.129, 0.917, 15.342], [6.75, 5.894, 5.331], [3.118, 5.543, 9.239], [6.327, 8.102, 13.649], [1.043, 8.726, 6.267], [5.536, 8.067, 9.808], [2.514, 9.02, 5.707], [9.442, 9.755, 8.393], [0.141, 1.883, 9.561], [4.476, 9.098, 7.611], [6.216, 0.132, 9.678], [7.927, 3.803, 6.645], [9.537, 0.074, 12.841], [8.487, 1.21, 6.842], [8.53, 3.706, 10.506], [0.375, 0.601, 10.582], [0.017, 8.71, 9.017], [0.62, 3.911, 16.369], [3.513, 2.834, 6.051], [8.556, 0.323, 14.136], [7.728, 5.748, 15.682], [0.571, 7.324, 5.606], [4.574, 1.642, 6.424], [4.758, 7.742, 8.445], [5.343, 3.92, 10.876], [1.046, 3.087, 10.188], [7.672, 8.847, 11.176], [5.269, 9.655, 11.864], [0.358, 5.767, 6.045], [9.082, 2.356, 9.749], [0.957, 8.532, 10.357], [5.62, 6.753, 7.507], [9.351, 6.058, 8.571], [1.911, 5.866, 10.344], [9.025, 4.955, 9.64], [4.083, 9.208, 6.03], [1.546, 9.98, 12.807], [1.216, 7.121, 11.165], [9.804, 0.37, 7.264], [9.534, 7.456, 9.29], [4.896, 7.964, 5.306], [0.142, 5.61, 7.666], [4.504, 1.344, 8.029], [4.72, 10.239, 14.326], [9.355, 3.767, 11.917], [0.369, 1.413, 7.969], [4.37, 0.25, 5.606], [1.564, 8.569, 13.609], [9.456, 5.36, 5.31], [7.371, 6.171, 12.289], [3.315, 7.041, 8.611], [0.479, 0.53, 12.219], [5.854, 9.66, 13.37], [8.207, 6.273, 7.457], [3.06, 4.377, 6.365], [7.349, 2.369, 7.053], [4.028, 5.098, 18.471], [9.243, 5.143, 22.598], [5.746, 7.95, 22.653], [7.479, 0.298, 18.518], [0.497, 9.101, 22.222], [9.245, 10.393, 22.599], [7.494, 3.851, 22.227], [5.704, 1.1, 19.098], [0.495, 7.631, 20.832], [0.493, 5.107, 20.64], [2.244, 5.144, 22.594], [2.345, 3.912, 18.342], [8.644, 9.127, 17.857], [2.245, 1.268, 21.124], [9.321, 0.816, 19.142], [7.497, 9.1, 22.227], [5.742, 2.701, 22.654], [5.744, 1.264, 21.129], [0.494, 3.851, 22.222], [7.492, 2.38, 20.84], [0.865, 2.005, 12.745], [2.246, 6.517, 21.124], [9.592, 8.087, 16.097], [4.003, 10.357, 20.641], [3.426, 6.131, 16.824], [2.246, 7.954, 22.649], [4.0, 5.108, 20.642], [3.995, 3.851, 22.224], [1.441, 4.659, 13.223], [3.745, 6.165, 14.089], [0.603, 10.421, 18.544], [7.496, 7.63, 20.838], [7.734, 2.163, 17.647], [8.178, 4.524, 16.646], [7.494, 5.104, 20.644], [2.241, 7.816, 17.413], [7.367, 7.627, 18.542], [2.32, 2.21, 16.93], [3.997, 7.632, 20.836], [9.243, 1.265, 21.126], [5.757, 6.464, 19.004], [2.265, 1.127, 18.908], [3.208, 3.569, 15.698], [5.078, 4.407, 12.376], [7.494, 10.355, 20.644], [9.481, 2.688, 16.587], [5.744, 5.141, 22.601], [6.083, 9.216, 18.473], [8.642, 9.475, 15.052], [6.368, 5.344, 14.973], [0.493, 10.356, 20.64], [7.536, 3.99, 18.608], [9.248, 7.953, 22.65], [4.16, 10.226, 18.545], [3.998, 9.101, 22.224], [0.493, 2.38, 20.833], [0.571, 5.044, 18.337], [0.378, 1.416, 17.181], [3.98, 0.975, 16.976], [9.613, 3.686, 18.582], [5.746, 6.515, 21.128], [3.995, 2.382, 20.834], [9.244, 6.516, 21.126], [5.745, 10.391, 22.603], [2.246, 10.394, 22.592], [8.863, 6.399, 14.711], [2.243, 2.703, 22.648], [2.18, 6.412, 19.013], [5.568, 6.048, 13.368], [2.29, 9.127, 18.921], [9.245, 2.703, 22.651], [9.044, 6.397, 18.988], [0.088, 8.107, 14.136], [5.598, 3.931, 18.293], [2.096, 7.514, 12.474], [10.261, 6.666, 11.75], [3.407, 10.216, 15.528], [2.251, 5.223, 15.082], [8.621, 7.617, 12.684], [7.078, 0.227, 13.49], [0.621, 9.086, 16.982], [7.632, 7.064, 16.652], [3.863, 8.958, 16.963], [2.462, 8.561, 14.952], [0.661, 3.603, 11.965]]}, "run_times": ["melt and quench of 2 cells with the learned potential PET-MAD, 64 runs (157 atoms): 2,881 to 5,072 s each on 4 vCPUs (AMD EPYC, Intel Xeon).", "r²SCAN relaxation, 128 runs (157 atoms): 194 to 1,286 s each on 16 vCPUs (AMD EPYC, Intel Xeon).", "HSE06 single point, 4 runs (157 atoms): 409 to 692 s each on 16 vCPUs (AMD EPYC)."]}